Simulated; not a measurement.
{"formula": "CuHgInTe3", "space_group": "Cm", "property": "surface energy and work function", "of": {"face": "(1 0 0)", "terminations": ["HgTe, with CuTe at 2.11 Å beneath it as cut", "In, with Te at 0.11 Å beneath it as cut"]}, "method": {"name": "r²SCAN+rVV10 on a slab", "program": "dft", "known_error": "In our r²SCAN tests, work functions were 0.2 eV too low on average and up to 0.7 (37 faces of 16 crystals), and five elements' mean surface energies within 21% of measurement; compounds' are untested."}, "notes": ["The surface stress is rough: in our test on one face of a metal, it went from 0.8 to 1.9 N/m with the mesh and the thickness.", "The cut breaks 3.6 Hg–Te (2.88 Å) and 3.6 In–Te (2.80 Å) bonds per nm², for the two new faces together.", "The slab's two sides differ, so its energy and stress are their means, and any pair of numbers is in the order of the terminations.", "The slab is bare and stoichiometric. A learned potential (PET-OMat) chose its cut and starting positions, from which r²SCAN+rVV10 relaxed it, with its middle held. A reconstruction may have been missed, and no other thickness was tried.", "The values leave out spin–orbit coupling.", "The remaining notes are on the crystal's structure and ground state.", "r²SCAN+rVV10 puts Cu's and Ag's filled d levels too high, so such a compound's gap is typically 0.6 to 1.1 eV too narrow, and can close."], "values": {"mean_surface_energy_J_per_m2": 0.48, "work_function_eV": [5.19, 3.62], "mean_tensile_surface_stress_averaged_over_directions_N_per_m": 0.2, "outer_atoms_move_out_from_slab_middle_A": [{"Hg": -0.58, "Te": 0.24}, {"In": -0.64}]}, "structure": {"cell": {"a": 14.804, "b": 4.451, "c": 6.318, "beta": 115.28}, "sites": [["Cu", "2a", 0, 0, 0], ["Hg", "2a", 0.3403, 0, 0.3237], ["In", "2a", 0.6626, 0, 0.6389], ["Te", "2a", 0.1544, 0, 0.9096], ["Te", "2a", 0.5006, 0, 0.2007], ["Te", "2a", 0.845, 0, 0.605]], "relaxed_in": "r²SCAN+rVV10", "starting_structure": "a calculated one, made by putting other elements into a structure from the Materials Project or the Crystallography Open Database and relaxing it with the learned potential PET-OMat", "slab": {"atoms": 12, "thickness_A": 13.4, "surface_cell": {"a": 4.45, "b": 6.32, "gamma": 90.0}}}, "ground_state": {"method": "r²SCAN+rVV10", "program": "dft", "energy_above_hull_meV_per_atom": 4, "magnetic_order": "none"}, "notes_on_the_results": {"notes": ["Another cut of this face gives 0.44 J/m², as the mean of its two sides."]}, "run_times": {"this_property": ["The learned potential PET-OMat, first guess at the structure, which DFT may not use (6 atoms): 9 s on 4 vCPUs (AMD EPYC).", "The learned potential PET-OMat, screening and relaxations of candidate slabs, 3 runs (at most 112 atoms): from 36 s (1 face) to 3.7 min (14 faces) on 16 vCPUs, summing to 5.3 min.", "r²SCAN+rVV10 relaxation in a fixed cell, 3 runs (cell with vacuum): from 30 s (12 atoms, 54 k-points, 5 steps) to 3.6 min (36 atoms, 25 k-points, 10 steps) on 16 vCPUs, summing to 6.4 min.", "r²SCAN+rVV10 relaxation in a fixed cell, 2 runs (cell with vacuum): 5 s (12 atoms, 54 k-points, 4 steps) and 9 s (36 atoms, 25 k-points, 7 steps) on one H100 GPU.", "r²SCAN+rVV10 single point, 4 runs: from 5 s (6 atoms, 1,350 k-points) to 7 s (36 atoms, 49 k-points, cell with vacuum) on one H100 GPU, summing to 25 s.", "r²SCAN+rVV10 single point, 3 runs: from 63 s to 3.0 min (both of those: 12 atoms, 117 k-points, cell with vacuum) on 4 vCPUs (Intel Xeon), summing to 7.0 min.", "r²SCAN+rVV10 single point (36 atoms, 49 k-points, cell with vacuum): 2.6 min on 16 vCPUs (AMD EPYC).", "r²SCAN+rVV10 single point with band energies (30 atoms, 45 k-points, bands at 17 k-points, cell with vacuum): 7 s on one H100 GPU.", "r²SCAN+rVV10 single point with band energies, 2 runs (36 atoms, 49 k-points, bands at 20 k-points, cell with vacuum): 3.4 to 3.8 min each on 16 vCPUs (AMD EPYC).", "Together these used 6.2 vCPU-hours and 46 s of an H100.", "These runs were for 5 cuts of its faces together."]}}